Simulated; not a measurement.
{"film": "borophosphosilicate glass with three B and two P to 14 Si", "guest": "Co", "charge": "0", "method": "Plane-wave PAW DFT in our DFT code, at Γ, in fixed periodic cells with one added atom of the guest. Many starts were proposed by a learned potential, and r²SCAN found every structure here, with a cutoff of 330 eV, coarse grids and a held total spin. Energies are single points at those structures, with a free spin and the program's search for lower electronic states, in r²SCAN, r²SCAN+rVV10 and PBEsol at 570 eV, and in HSE06 and DD-PBE0 at 510 eV. (The cutoffs are smooth, and the program's warnings quote their upper ends, 10% higher.) Another method may prefer another site, spin or path than r²SCAN's. DD-PBE0 is PBE0 with 1/ε∞ of exact exchange, here 0.46. A full shell with a wide gap was tested for a magnetic state only in r²SCAN. There is no spin–orbit coupling, and no thermal or zero-point term. A cell's highest filled and lowest empty Kohn–Sham levels are given where they lie at the guest, shifted for its images, which can put them outside the gap.", "cells": "The film is modelled by 5 periodic cells, with no surface, which were chosen from 12 for a low energy and a wide gap. Each was built from chosen groups, with no dangling bond, by Wooten, Winer and Weaire's bond switching on our own rough springs, at a chosen 2.18 g/cm³, so its chemistry is assumed, and a deposited film has more defects. The learned potential PET-MAD-S 1.6 then relaxed each, with or without a brief anneal, and kept whichever of 40 or more local disturbances lowered it, and r²SCAN+rVV10 relaxed it to zero stress. This record uses 2 of them.", "check_against_measurements": "This film and charge haven't been checked. In the method's main check, which it missed, singly charged ions' barriers in SiO₂ and As₂Se₃ were about a quarter too low. Six looser comparisons were from 56% too low to 31% too high, and four disputed or doubtful measurements were missed by factors of 2 to 9.", "known_errors": "Cells' barriers scatter by a median 21% of their mean. A missed chain leaves a barrier too high, and a missed site too low. Searched twice as hard from another seed, 11 barriers under 2.8 eV moved by a mean of 7% (37% at worst). Higher ones are usually too high: 11 moved by a mean of 12% (39% at worst), mostly downwards. The RPA, at r²SCAN's structures, differed from 113 full shells' barriers by a mean of 4%, and VASP's r²SCAN from 14 barriers by 1%. In cells four times as large, 9 barriers at charge +1 moved by a mean of 1.4%, and 3 other saddles weren't found again. Real films have rarer and deeper traps, and other defects, than a few small cells do.", "film_alone": {"atoms_in_a_cell": {"Si": 28, "B": 6, "P": 4, "O": 75}, "density_g_per_cm3": 2.26, "r²SCAN_permittivity_at_Γ_as_a_median_of_three_cells": {"static": 3.95, "optical": 2.19}, "gap_at_Γ_eV": {"r²SCAN": 5.89, "r²SCAN+rVV10": 5.76, "PBEsol": 5.25, "HSE06": 7.01, "DD-PBE0": 9.91}}, "definitions": "A cell's barrier is the highest top on the lowest chain of hops found that takes the guest from its lowest site to a site at least 10 Å away, and counts from the lowest site. The search, in r²SCAN, pulled the guest from the low sites in many directions, ran elastic bands between some of them, converged the saddles that mattered, and relaxed to both sides of each. The other methods were run only at the first site and r²SCAN's one or two highest tops, so they can miss their own highest. It's that atom's own barrier, with no field and no other defect. The charge is the whole cell's, and the barrier has no correction for its images. The film's strain energy is that of its atoms as they stand, with the guest taken away, over the untouched film. Its lasting change compares the last site with the first, each emptied and relaxed. Two of the film's atoms count as bonded up to 0.33 Å over their covalent radii's sum, unless both are Si, Ge, B or P and they share two or more N, O or C neighbours. A bond is listed as broken or made only if their distance also changes by over 0.5 Å, and a metal's contacts with metals, Si or Ge aren't listed.", "this_charge's_mean_energy_over_the_stablest_at_mid-gap_eV": {"r²SCAN": 0.47, "HSE06": 0.63}, "mean_barrier_eV": {"r²SCAN": 2.13, "r²SCAN+rVV10": 2.13, "PBEsol": 1.96, "HSE06": 2.35, "DD-PBE0": 2.84}, "methods_spread_percent_of_r²SCAN's": 41, "methods_agree_on_the_cells'_order": true, "rates": {"about": "log₁₀ of the rate a second of such a move, from each method's mean barrier, with an assumed prefactor of 10¹³ a second, no field, and the film and the charge unchanged. An error of 0.2 eV is 1.5 powers of ten at 400 °C.", "100 °C": {"r²SCAN": -15.8, "r²SCAN+rVV10": -15.8, "PBEsol": -13.5, "HSE06": -18.7, "DD-PBE0": -25.4, "r²SCAN's_slowest_and_fastest_cells": [-20.9, -10.5]}, "400 °C": {"r²SCAN": -2.9, "r²SCAN+rVV10": -2.9, "PBEsol": -1.7, "HSE06": -4.6, "DD-PBE0": -8.3, "r²SCAN's_slowest_and_fastest_cells": [-5.8, -0.1]}}, "by_cell": {"cell 1": {"search": "3 paths that a learned potential proposed, 324 pulls (27 of them drawing together atoms of the film that had lost a bond) and 15 bands met 159 sites and 38 converged saddles, in 18,660 force calls, of which the last 4,398 gained little or nothing.", "barrier_eV": {"r²SCAN": 1.74, "r²SCAN+rVV10": 1.78, "PBEsol": 1.61, "HSE06": 1.77, "DD-PBE0": 2.07}, "r²SCAN": {"lowest_site": {"film's_bonds_changed": {"broken": {"P–O": 1}, "made": {"B–O": 2}}, "neighbours_Å": "O 1.90, O 1.91, O 2.18, O 2.23, O 2.40", "guest's_Bader_charge_e": 1.45, "cell's_moment_μB": 3.0, "guest's_Hirshfeld_moment_μB": 2.71, "lowest_empty_level": {"over_the_film's_valence_edge_eV": 2.28, "share_on_the_guest": 0.89}, "film's_strain_energy_eV": 7.14, "atoms_within_3.6_Å_of_the_guest_xyz": "O 0.11 -1.32 1.36; O -0.59 1.59 -0.87; O 0.05 -1.09 -1.89; O 2.06 -0.65 -0.54; O -2.06 -1.10 -0.53; Si -1.56 -1.26 -2.07; Si 1.67 -1.28 -1.99; P 0.04 -2.83 1.28; O 2.73 1.54 0.62; Si 3.34 0.13 0.16; P -1.16 2.71 -1.69; Si -2.66 -2.27 0.48; O 1.08 -3.39 0.33; O -2.02 -0.02 -2.97"}, "highest_top": {"distance_from_the_lowest_site_Å": 10.3, "film's_bonds_changed_since_then": {"broken": {"B–O": 1}}, "neighbours_Å": "O 1.85, O 1.96, O 2.00", "guest's_Bader_charge_e": 1.35, "cell's_moment_μB": 3.0, "guest's_Hirshfeld_moment_μB": 2.66, "lowest_empty_level": {"over_the_film's_valence_edge_eV": 2.28, "share_on_the_guest": 0.83}, "film's_strain_energy_eV": 7.5, "atoms_within_3.6_Å_of_the_guest_xyz": "O -0.97 1.51 -0.41; O 1.26 -1.48 -0.30; O -0.14 0.95 1.75; B 1.84 -1.02 -1.49; P -0.58 2.42 0.81; O 2.12 0.29 -1.51; O -0.77 -2.88 0.00; O 0.94 2.83 0.41; Si 0.88 -3.08 0.16; Si 0.50 0.76 3.27; O -0.01 -0.31 -3.51"}, "hops": [{"top_eV": 1.57, "neighbours_at_the_top_Å": "O 1.90, O 1.96, O 1.97", "next_site_eV": 1.06, "neighbours_there_Å": "O 2.02, O 2.04, O 2.05, O 2.10, O 2.27, O 2.42", "guest_moves_Å": 3.6, "film's_largest_move_Å": 0.8, "lesser_sites_passed": 2}, {"top_eV": 1.45, "neighbours_at_the_top_Å": "O 2.03, O 2.04, O 2.04, O 2.06, O 2.47", "next_site_eV": 0.48, "neighbours_there_Å": "O 1.98, O 2.11, O 2.37, P 2.41", "guest_moves_Å": 6.2, "film's_largest_move_Å": 1.1, "lesser_sites_passed": 5}, {"top_eV": 1.64, "top_is": "the highest point of a pull or a band, as no saddle converged", "neighbours_at_the_top_Å": "O 2.06, P 2.32, O 2.34", "next_site_eV": 0.78, "neighbours_there_Å": "O 1.96, O 2.08, O 2.11, O 2.22, P 2.27", "guest_moves_Å": 3.7, "film's_largest_move_Å": 2.0, "lesser_sites_passed": 8}, {"top_eV": 1.5, "top_is": "the highest point of a pull or a band, as no saddle converged", "neighbours_at_the_top_Å": "O 2.08, B 2.12, O 2.14, O 2.17, O 2.17, P 2.18", "next_site_eV": 0.18, "neighbours_there_Å": "O 2.04, O 2.10, O 2.32, P 2.36, O 2.40, O 2.50", "guest_moves_Å": 3.1, "film's_largest_move_Å": 1.1}, {"top_eV": 1.28, "top_is": "the highest point of a pull or a band, as no saddle converged", "neighbours_at_the_top_Å": "O 1.94, O 1.96, O 2.17, O 2.19", "next_site_eV": 0.6, "neighbours_there_Å": "O 1.87, O 1.93, O 2.06, O 2.38", "guest_moves_Å": 2.9, "film's_largest_move_Å": 0.9, "lesser_sites_passed": 3}, {"top_eV": 1.74, "neighbours_at_the_top_Å": "O 1.85, O 1.96, O 2.00", "next_site_eV": 1.39, "neighbours_there_Å": "O 1.88, O 1.99, O 2.00, O 2.12", "guest_moves_Å": 5.0, "film's_largest_move_Å": 1.4, "lesser_sites_passed": 5}], "film's_bonds_changed_at_the_end": {"broken": {"B–O": 1}, "made": {"Si–O": 1}}, "lasting_change_in_the_film_eV": 0.0}}, "cell 2": {"search": "10 paths that a learned potential proposed, 243 pulls (21 of them drawing together atoms of the film that had lost a bond) and 15 bands met 151 sites and 33 converged saddles, in 17,361 force calls, of which the last 4,240 gained little or nothing.", "barrier_eV": {"r²SCAN": 2.51, "r²SCAN+rVV10": 2.49, "PBEsol": 2.31, "HSE06": 2.92, "DD-PBE0": 3.61}, "r²SCAN": {"lowest_site": {"film's_bonds_changed": {"broken": {"P–O": 1}}, "neighbours_Å": "O 1.84, O 1.85, O 1.92", "guest's_Bader_charge_e": 1.33, "cell's_moment_μB": 3.0, "guest's_Hirshfeld_moment_μB": 2.64, "highest_filled_level": {"over_the_film's_valence_edge_eV": 2.11, "share_on_the_guest": 0.77}, "lowest_empty_level": {"over_the_film's_valence_edge_eV": 4.09, "share_on_the_guest": 0.88}, "film's_strain_energy_eV": 6.54, "atoms_within_3.6_Å_of_the_guest_xyz": "O -0.64 1.69 0.34; O 1.77 0.18 -0.50; O -0.58 -1.59 -0.91; P -0.37 2.93 -0.58; Si 2.42 -0.35 -1.83; P 0.17 -2.30 -2.00; O -0.69 2.34 -2.12; O 1.57 -1.75 -2.29; O 1.28 2.94 -0.80; O -2.47 -1.42 1.95; O -2.94 0.98 -1.78"}, "highest_top": {"distance_from_the_lowest_site_Å": 5.6, "film's_bonds_changed_since_then": {"made": {"P–O": 1}}, "neighbours_Å": "O 2.13, O 2.23, Si 2.48", "guest's_Bader_charge_e": 0.36, "cell's_moment_μB": 3.0, "guest's_Hirshfeld_moment_μB": 2.47, "highest_filled_level": {"over_the_film's_valence_edge_eV": 3.51, "share_on_the_guest": 0.48}, "lowest_empty_level": {"over_the_film's_valence_edge_eV": 4.86, "share_on_the_guest": 0.51}, "film's_strain_energy_eV": 1.38, "atoms_within_3.6_Å_of_the_guest_xyz": "O 1.33 -1.61 0.39; O -0.41 1.68 1.41; Si -0.08 1.40 -2.05; O 0.98 0.17 -2.49; O -0.31 2.59 -0.84; B -0.73 2.64 0.45; Si 0.81 -2.88 -0.50; O 0.49 -2.41 -1.99; Si 2.50 -1.25 1.50; O 3.03 0.19 1.02; O -1.56 0.98 -2.65; Si 0.52 -1.25 -3.10; O -0.58 -3.40 0.17"}, "hops": [{"top_eV": 2.15, "neighbours_at_the_top_Å": "O 1.90, O 1.93, O 2.02, O 2.06", "next_site_eV": 1.86, "neighbours_there_Å": "O 1.94, O 2.02, O 2.05, O 2.10, O 2.13", "guest_moves_Å": 3.4, "film's_largest_move_Å": 1.4}, {"top_eV": 2.11, "top_is": "the highest point of a pull or a band, as no saddle converged", "neighbours_at_the_top_Å": "O 1.91, O 1.94, O 2.06, O 2.26, O 2.29", "next_site_eV": 1.12, "neighbours_there_Å": "O 1.84, O 1.91, O 2.06, O 2.39", "guest_moves_Å": 1.0, "film's_largest_move_Å": 2.7, "lesser_sites_passed": 1}, {"top_eV": 1.61, "neighbours_at_the_top_Å": "O 1.79, O 1.88, O 2.20, O 2.33", "next_site_eV": 0.99, "neighbours_there_Å": "O 1.83, O 2.14, P 2.27", "guest_moves_Å": 3.0, "film's_largest_move_Å": 1.2, "lesser_sites_passed": 2}, {"top_eV": 2.48, "neighbours_at_the_top_Å": "O 1.89, O 1.98", "next_site_eV": 1.7, "neighbours_there_Å": "O 1.98, O 2.24, Si 2.39", "guest_moves_Å": 1.7, "film's_largest_move_Å": 2.3, "lesser_sites_passed": 2}, {"top_eV": 2.22, "top_is": "a site with next to no barrier beside it", "neighbours_at_the_top_Å": "O 2.16, O 2.23, O 2.47", "next_site_eV": 1.61, "neighbours_there_Å": "O 2.07, O 2.16, Si 2.34, O 2.35, O 2.39", "guest_moves_Å": 1.0, "film's_largest_move_Å": 0.8, "lesser_sites_passed": 1}, {"top_eV": 2.51, "neighbours_at_the_top_Å": "O 2.13, O 2.23, Si 2.48", "next_site_eV": 1.84, "neighbours_there_Å": "O 2.06", "guest_moves_Å": 8.5, "film's_largest_move_Å": 0.8, "lesser_sites_passed": 4}], "film's_bonds_changed_at_the_end": {"made": {"P–O": 1}}, "lasting_change_in_the_film_eV": 0.0}}}, "run_times": ["further relaxations at one charge, in r²SCAN at the searches' cutoff, in our DFT code, 2 runs (114 atoms): 267 to 323 s each on one H100.", "a stretch of the search for hops, in r²SCAN at the searches' cutoff, in our DFT code, 6 runs (114 atoms): 164 to 4,240 s each on one H100.", "searches for saddles and their ends with a learned potential, and not DFT, 4 runs (114 atoms): 384 to 494 s each on one shared H100.", "saddles from proposed paths, in r²SCAN at the searches' cutoff, in our DFT code, 2 runs (114 atoms): 353 to 1,302 s each on one H100.", "single points in r²SCAN, with the search for lower states, in our DFT code, 7 runs (113 to 114 atoms): 152 to 1,916 s each on 8 vCPUs (AMD EPYC, AMD EPYC 9755, Intel Xeon, Intel Xeon 6975P-C).", "single points in r²SCAN, then r²SCAN+rVV10, then PBEsol, with the search for lower states, in our DFT code, 6 runs (114 atoms): 378 to 755 s each on 8 vCPUs (AMD EPYC, AMD EPYC 9755, Intel Xeon 6975P-C).", "single points in HSE06, then DD-PBE0, with the search for lower states, in our DFT code, 6 runs (114 atoms): 43 to 82 s each on one H100.", "relaxations of the film with the guest taken out, in r²SCAN at the searches' cutoff, in our DFT code, 2 runs (113 atoms): 229 to 548 s each on 4 vCPUs (AMD EPYC, AMD EPYC 9755)."]}